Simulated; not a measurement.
{"property": "capture of carriers at a defect's level", "host": "wurtzite AlN", "formula": "AlN", "space_group": "P6_3mc", "defect": "Au on a site of Al", "symbol": "Au_Al", "level": "(+1/0)", "series": ["Capture at the levels of Au_Al in wurtzite AlN", "Capture at the (+1/0) level of Au_Al in wurtzite AlN, alone and with a neighbouring defect", "Capture at the (+1/0) level of defects on a site of Al in wurtzite AlN", "Capture at the (+1/0) level of Au on a cation's site, in several hosts"], "method": "Every value is calculated by DFT, and not measured, in our plane-wave PAW DFT code. Each is under its method's name: the screened hybrid HSE06; DD-r²SCAN, which is r²SCAN with a share of 1/ε∞ = 0.236 of unscreened exact exchange; the middle-range hybrid HISS; or plain r²SCAN, whose gap is too narrow. The cell has 160 sites, on r²SCAN's lattice, with one mean-value k-point and smooth cutoffs centred on 480 eV (HSE06 and HISS) and 510 eV (DD-r²SCAN and r²SCAN). Each charge's start came from a search of many sites, shapes and spins in r²SCAN and HSE06. HSE06 relaxed those starts. To find two states that a downhill path joins, one charge's structure is then given the other charge and relaxed. Each method relaxed both states at those spins, and followed each along the line through the minima, with closed shells kept unpolarised. Lower electronic states were searched for at both minima's structures, and not at the other points. The points take a looser SCF tolerance than the default, which moved a test's energy by under 0.2 meV. Where the carrier leaves its orbital on the defect, the difference of the two curves is extended as a straight line. Levels have Kumagai and Oba's correction (Phys. Rev. B 89, 195205), and count from that method's own band edges. The ions beyond the cell are added, as a second vibration that a point charge displaces, to the relaxation energies, Huang–Rhys factors, light, barriers and cross-sections. Cross-sections follow Alkauskas, Yan and Van de Walle (Phys. Rev. B 90, 075202), on each method's anharmonic curves. All take HSE06's electron–phonon coupling with the bands within 26 meV of the edge, uncorrected for the cell's charge, and a point charge's Sommerfeld factor at HSE06's harmonic mean mass. That analysis is by our own code. There is no spin–orbit coupling, dispersion term, vibrational entropy or narrowing of the gap by vibrations.", "lab_check": {"result": "This kind missed most of the marks that were set before it was compared with measurements. Only its levels passed. The figures are HSE06's, mostly for Si, Ge and GaN, and no gate oxide or silicon nitride was checked.", "levels": "Passed in HSE06 and DD-r²SCAN, and missed in the other two. 55 of 57 were found, and missed by 0.13 eV on average (10% of the gap), and by up to 0.67. DD-r²SCAN's missed by 0.13, HISS's by 0.18 and r²SCAN's by 0.28. Differences within a host missed by 0.14 eV, which is 90% of their mean size, though those over 0.2 eV had the right sign in 93% of pairs. The only three in oxides (Ga₂O₃ and ZnO) were all about 0.4 eV too shallow (34 to 71% of their depth). HSE06's gaps of GaN and AlN are 8% too narrow, and the other hybrids' 5 to 16% too wide. Oxides' gaps may be further off.", "relaxation_energies": "Missed. 20 were too large by 0.17 eV on average (53% of the measured mean), as an offset and not a factor, and the other hybrids' were larger still. In GaN about 0.07 eV of that comes from how the measured ones are defined. Changes within a host were good to 28%, and those over 0.1 eV had the right sign in 96% of pairs. Ten phonon energies were 37% too low, largely as they leave out the ions beyond the cell.", "light": "Missed. All 16 energies were too low, by 0.45 eV on average (17%; DD-r²SCAN's missed by 12% and HISS's by 11%) and by up to 1.3 in ZnO, though changes over 0.2 eV within a host all had the right sign. Ten widths in GaN were within 11% on average, but their order was unreliable.", "cross_sections": "Missed badly. 30 of 44 got a value. The 16 that release under three times their relaxation energy were off by a median factor of 10, and by up to 10⁵. The other 14 were off by a median factor of about 6,000, and by up to 10¹⁰ or more, nearly all too low, as were all 7 at attractive centres.", "barriers": "Missed. The cross-sections' own had a value for only 11, which missed by 0.02 eV on average, or as much as their size. Of the 16 classical barriers on the curves, 8 were under 0.1 eV, and the rest were 0.12 to 2.3 eV. So a high barrier or a small cross-section here doesn't show that the real capture is slow."}, "known_error": "A random sample, of 69 levels of 25 defects, was repeated in HSE06 in a cell about twice as large, at one k-point. In gaps over 2 eV the levels moved by 0.3% of the gap on average, the relaxation energies by 1.5% of their mean and the barriers by 5% of theirs. In narrower gaps those were 1.3%, 7% and 27%, the last mostly in a few cases. Cross-sections typically moved under twofold, but at worst by over 10⁵ (in Ge). By the later, fuller set of those repeats, about one in nine distances between the minima, and one in seven Huang–Rhys factors, moved by 10% or more. Searching 26 crossings in all coordinates changed their barriers by about 20% of their mean, and lowered 5 by over 0.1 eV. In a small cell, VASP's HSE06 repeated 172 sums of the two relaxation energies to 0.3% of their mean in the wider gaps, and to 0.5% in the narrower. In one more it ended in another electronic state, and was 55% higher. A barrier that rests on an extended curve is rough. Searching 47 defects again, with three times the random moves, found a state that was over 0.1 eV lower at 5 of their 154 stable charges (3%), all in oxides.", "definitions": "Q is the mass-weighted distance along the straight line from the higher charge's minimum (x = 0) to the lower's (x = 1). A charge's relaxation energy is its energy at the other's structure above its own minimum. Its phonon energy is from the cell's curvature along Q about that minimum, and its Huang–Rhys factor counts the phonons in its relaxation. A barrier on the curves is the least classical energy at which the two states meet, with the carrier at its band's edge. Tunnelling or a crossing off the line can make a real activation energy far lower, and a repulsive centre's field adds to it. Marcus's is (released − λ)²/4λ, for the mean relaxation energy λ, where the two are within twofold. A capture is inverted if it releases more than the final charge's relaxation energy. Light's energies are vertical ones, between the level and that band's edge. They're given where they lie in the gap and both charges keep the carrier on the defect, and don't show that it glows. A width is at half height, for a Gaussian. It takes one vibration along the line for all those in the cell, and so is narrower than they would give wherever soft and stiff ones both take part. A cross-section is for direct capture by many phonons alone, into one final structure, and is the coefficient over √(3kT/m), with the density-of-states mass. It leaves out capture through excited or hydrogen-like states, other vibrations, Auger capture and light, so a real one can be far larger. The carrier is taken to be in its band, though many oxides trap holes by themselves. A host's atom between the sites, with an empty site beside it, has sometimes just swung aside by about 1 Å, with its bonds whole. A small v is a vacancy.", "band_gap_eV": {"HSE06": 5.59, "DD-r²SCAN": 6.65, "HISS": 6.62, "r²SCAN": 4.91}, "level_above_valence_band_eV": {"HSE06": 1.17, "DD-r²SCAN": 1.67, "HISS": 1.54, "r²SCAN": 0.77}, "distance_between_the_minima_u½Å": {"HSE06": 2.09, "DD-r²SCAN": 2.24, "HISS": 2.22, "r²SCAN": 2.02}, "longest_move_of_an_atom_Å": {"HSE06": 0.13, "DD-r²SCAN": 0.14, "HISS": 0.14, "r²SCAN": 0.12}, "part_of_each_relaxation_energy_from_ions_beyond_the_cell_eV": 0.2, "states": [{"charge": 1, "net_spin_μB": 3, "structure_in_HSE06": "One Au lies on a 4-fold site of Al, with 4 N at 2.11 Å.", "relaxation_energy_eV": {"HSE06": 0.53, "DD-r²SCAN": 0.56, "HISS": 0.58, "r²SCAN": 0.49}, "phonon_energy_meV": {"HSE06": 25, "DD-r²SCAN": 24, "HISS": 25, "r²SCAN": 24}, "Huang_Rhys_factor": {"HSE06": 15.0, "DD-r²SCAN": 17.0, "HISS": 17.0, "r²SCAN": 14.0}}, {"charge": 0, "net_spin_μB": 2, "structure_in_HSE06": "One Au lies on a 4-fold site of Al, with 4 N at 2.11 to 2.18 Å.", "relaxation_energy_eV": {"HSE06": 0.53, "DD-r²SCAN": 0.54, "HISS": 0.56, "r²SCAN": 0.5}, "phonon_energy_meV": {"HSE06": 26, "DD-r²SCAN": 25, "HISS": 25, "r²SCAN": 25}, "Huang_Rhys_factor": {"HSE06": 15.0, "DD-r²SCAN": 16.0, "HISS": 16.0, "r²SCAN": 14.0}}], "electron_capture": {"reaction": "Au_Al(+1) + e⁻ → Au_Al(0)", "centre": "attractive", "energy_released_eV": {"HSE06": 4.42, "DD-r²SCAN": 4.98, "HISS": 5.08, "r²SCAN": 4.14}, "barrier_rests_on_an_extended_curve_in": "HSE06, DD-r²SCAN, HISS and r²SCAN", "barrier_on_the_curves_eV": {"HSE06": "over 2.5", "DD-r²SCAN": "over 2.5", "HISS": "over 2.5", "r²SCAN": "over 2.5"}, "Marcus's_barrier_eV": {"HSE06": "over 2.5", "DD-r²SCAN": "over 2.5", "HISS": "over 2.5", "r²SCAN": "over 2.5"}, "emitted_light_eV": {"HSE06": 3.89, "DD-r²SCAN": 4.44, "HISS": 4.52, "r²SCAN": 3.64}, "its_width_at_0_K_eV": {"HSE06": 0.4, "DD-r²SCAN": 0.4, "HISS": 0.41, "r²SCAN": 0.4}, "absorbed_light_that_frees_the_carrier_eV": {"HSE06": 4.95, "DD-r²SCAN": 5.55, "HISS": 5.66, "r²SCAN": 4.63}, "doubts_on_the_cross_section": "In HSE06 the capture releases over three times its relaxation energy, where one vibration gives far too little, and other routes usually take over. An attractive centre often captures much faster through its hydrogen-like states.", "direct_multiphonon_cross_section_at_300_K_cm²": {"HSE06": "under 1e-24", "DD-r²SCAN": "under 1e-24", "HISS": "under 1e-24", "r²SCAN": "under 1e-24"}, "in_HSE06": {"coupling_eV_per_u½Å": 0.0072, "coupling_taken_at": "Au_Al(0)", "Sommerfeld_factor_at_300_K": 11.0}}, "hole_capture": {"reaction": "Au_Al(0) + h⁺ → Au_Al(+1)", "centre": "neutral", "energy_released_eV": {"HSE06": 1.17, "DD-r²SCAN": 1.67, "HISS": 1.54, "r²SCAN": 0.77}, "barrier_on_the_curves_eV": {"r²SCAN": 0.04}, "Marcus's_barrier_eV": {"HSE06": 0.2, "DD-r²SCAN": 0.56, "HISS": 0.41, "r²SCAN": 0.04}, "emitted_light_eV": {"HSE06": 0.64, "DD-r²SCAN": 1.1, "HISS": 0.96, "r²SCAN": 0.27}, "its_width_at_0_K_eV": {"HSE06": 0.41, "DD-r²SCAN": 0.42, "HISS": 0.42}, "absorbed_light_that_frees_the_carrier_eV": {"HSE06": 1.7, "DD-r²SCAN": 2.21, "HISS": 2.1, "r²SCAN": 1.27}, "doubts_on_the_cross_section": "The coupling along the line is very weak, as it is where symmetry forbids it, so other vibrations, or a band just past the edge, may carry the capture. With the coupling at Au_Al(0) instead, HSE06 gives 9.7e-21 cm².", "direct_multiphonon_cross_section_at_300_K_cm²": {"HSE06": 1.6e-18, "DD-r²SCAN": 7.4e-21, "HISS": 5.8e-20, "r²SCAN": 2.8e-17}, "its_range_among_the_hybrids_in_decades": 2.3, "in_HSE06": {"coupling_eV_per_u½Å": 0.002, "coupling_taken_at": "Au_Al(+1)", "Sommerfeld_factor_at_300_K": 1.0, "coefficient_at_300_K_cm³_per_s": 1.5e-11, "cross_section_cm²": {"150 K": 1.3e-18, "450 K": 2.3e-18}, "its_activation_energy_near_300_K_eV": 0.02}}, "agreement_between_methods": {"the_level_lies": {"in the gap's lower half": "HSE06, DD-r²SCAN, HISS and r²SCAN"}, "the_lower_barrier_on_the_curves_is": {"the hole's": "HSE06, DD-r²SCAN, HISS and r²SCAN"}, "the_electron's_capture_is": {"inverted": "HSE06, DD-r²SCAN, HISS and r²SCAN"}, "the_hole's_capture_is": {"inverted": "HSE06, DD-r²SCAN, HISS and r²SCAN"}, "range_of_λ_among_the_hybrids_as_percent_of_its_mean": 7}, "atoms_in_HSE06": {"orbital_that_takes_the_carrier": "By Löwdin's projections at x = 0.5 and one k-point, which can make like atoms differ, it has 29% on N3 (mostly p), 25% on Au1 (mostly d) and 22% on N1 (mostly p), and 2% on the half of the atoms that is furthest from the defect.", "bonds_and_near_distances_that_change_most_Å_from_+1_to_0": ["N1–N3 3.46 → 3.65", "N2–Au1 2.108 → 2.184", "N3–Al4 1.890 → 1.824", "Al2–N1 1.891 → 1.826", "N4–Au1 2.115 → 2.174", "Al1–N3 1.907 → 1.873", "Al3–N3 1.890 → 1.856"], "columns": "atom | place at x = 0, in Å from the defect's middle | move to x = 1, in Å | moments at x = 0 and 1, in μB | Bader charges likewise", "nearest_atoms": ["Au1 | 0.00 0.00 0.00 | 0.09 0.07 -0.06 | 0.85 0.64 | 0.68 0.54", "N1 | 1.73 -1.00 -0.67 | 0.03 -0.08 0.01 | 0.39 0.16 | -1.89 -2.09", "N2 | -1.73 -1.00 -0.67 | 0.01 0.00 0.02 | 0.39 0.35 | -1.89 -1.95", "N3 | 0.00 2.00 -0.67 | -0.05 0.09 0.01 | 0.39 0.12 | -1.89 -2.11", "N4 | 0.00 0.00 2.12 | 0.00 0.00 0.00 | 0.36 0.32 | -1.92 -1.98", "Al1 | 0.00 1.82 -2.56 | -0.02 0.01 0.05 | 0.02 0.01 | 2.49 2.48", "Al2 | 1.57 -2.75 0.02 | 0.01 -0.02 0.00 | 0.02 0.01 | 2.48 2.49", "Al3 | 1.60 2.74 0.02 | -0.04 0.00 -0.01 | 0.02 0.02 | 2.48 2.48", "Al4 | -1.60 2.74 0.02 | -0.01 0.02 0.00 | 0.02 0.01 | 2.48 2.49"]}, "curves_in_HSE06": {"columns": "x | Q in u½Å | the cell's energy in eV above its own minimum, of Au_Al(+1) | of Au_Al(0). Brackets mark a point that the curve leaves out, as one charge's electrons are changing their state there or before it, and a dash one that wasn't obtained.", "points": ["-2.86 | -5.99 | 2.599 | –", "-2.09 | -4.38 | 1.398 | –", "-1.36 | -2.85 | 0.597 | –", "-0.65 | -1.36 | 0.138 | (0.728)", "0.00 | 0.00 | 0.000 | 0.327", "0.25 | 0.52 | 0.021 | 0.188", "0.50 | 1.05 | 0.083 | 0.084", "0.75 | 1.57 | 0.187 | 0.021", "1.00 | 2.09 | 0.333 | 0.000", "1.64 | 3.44 | 0.904 | 0.146", "2.30 | 4.81 | 1.771 | 0.610", "2.95 | 6.17 | (2.847) | 1.409", "3.62 | 7.58 | – | 2.610"]}, "host_crystal": {"primitive_cell_Å": ["3.1071 0.0000 0.0000", "-1.5536 2.6908 0.0000", "0.0000 0.0000 4.9789"], "supercell_matrix": [[-4, 0, 0], [1, -2, 2], [2, 5, 0]], "nearest_image_Å": 12.4, "means_over_directions_in_r²SCAN": {"optical_permittivity": 4.24, "static_permittivity": 8.23, "mean_longitudinal_optical_phonon_meV": 113}, "masses_of_one_band_and_valley_in_HSE06": {"electron": {"density_of_states": 0.3, "harmonic_mean": 0.3}, "hole": {"density_of_states": 1.6, "harmonic_mean": 0.64}}}, "run_times": ["HSE06 relaxation and search for lower electronic states in our DFT code, 3 runs (160 atoms): 28 to 73 s each on one H100.", "HSE06 in our DFT code: both charges' relaxations, the points of both curves, and the searches for lower electronic states (160 atoms): 156 s on one H100.", "HSE06 relaxation of the perfect supercell, and band edges in the primitive cell, in our DFT code (160 atoms): 16 s on one H200.", "HSE06 electron–phonon couplings with the band edges in our DFT code (160 atoms): 107 s on one H100.", "DD-r²SCAN in our DFT code: both charges' relaxations, the points of both curves, and the searches for lower electronic states (160 atoms): 197 s on one H100.", "DD-r²SCAN relaxation of the perfect supercell, and band edges in the primitive cell, in our DFT code (160 atoms): 17 s on one H200.", "HISS in our DFT code: both charges' relaxations, the points of both curves, and the searches for lower electronic states (160 atoms): 209 s on one H100.", "HISS relaxation of the perfect supercell, and band edges in the primitive cell, in our DFT code (160 atoms): 34 s on one H200.", "r²SCAN in our DFT code: both charges' relaxations, the points of both curves, and the searches for lower electronic states (160 atoms): 749 s on 32 vCPUs (Intel Xeon).", "r²SCAN relaxation of the perfect supercell, and band edges in the primitive cell, in our DFT code (160 atoms): 12 s on one H200."]}